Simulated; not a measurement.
{"formula": "GaAlF6", "space_group": "R-3", "property": "electronic permittivity and Born charges", "method": {"name": "HSE06 perturbation theory, with the ions held, on the structure from r²SCAN", "program": "dft", "known_error": "In our tests of HSE06 on 19 crystals without moments, the electronic permittivity was typically 2% from the measured one, and at worst 35% too low."}, "notes": ["The indices and the reflectance, at normal incidence, hold well below the gap and above the vibrations, and the polarisability is by Clausius and Mossotti's relation. A single permittivity is a mean over directions, and the single index and the reflectance follow from the mean electronic permittivity. The principal indices are listed lowest first, and the birefringence is their spread.", "Tensors have x along a and y in the plane of a and b, and a Born tensor is that of the atom at its site's listed position, with a row for each direction of the field.", "The structure's stability wasn't tested in HSE06.", "The remaining notes are on the crystal's structure and ground state.", "The gap of a halide in r²SCAN is typically 25 to 35% too narrow, by our tests."], "values": {"electronic_permittivity": 2.03, "refractive_index": 1.42, "principal_refractive_indices": [1.423, 1.423, 1.427], "birefringence": 0.004, "reflectance_below_the_gap": 0.031, "electronic_polarisability_Å3_per_formula_unit": 5.41, "electronic_permittivity_tensor": [[2.02, 0, 0], [0, 2.02, 0], [0, 0, 2.04]], "born_charges_e": [{"site": "Ga", "mean": 3.13, "tensor": [[3.11, -0.14, 0], [0.14, 3.11, 0], [0, 0, 3.16]]}, {"site": "Al", "mean": 3.09, "tensor": [[3.06, 0.25, 0], [-0.25, 3.06, 0], [0, 0, 3.15]]}, {"site": "F", "mean": -1.04, "tensor": [[-1.17, -0.26, 0.4], [-0.22, -0.88, 0.22], [0.4, 0.23, -1.05]]}]}, "structure": {"cell": {"a": 4.903, "c": 12.792}, "sites": [["Ga", "3a", 0, 0, 0], ["Al", "3b", 0, 0, 0.5], ["F", "18f", 0.0082, 0.3986, 0.2481]], "relaxed_in": "r²SCAN", "starting_structure": "a calculated one from the Alexandria database"}, "ground_state": {"method": "r²SCAN", "program": "dft", "energy_above_hull_meV_per_atom": 4, "magnetic_order": "none"}, "run_times": {"this_property": ["HSE06 single point (8 atoms, 3×3×3 k-mesh): 5 s on 16 vCPUs (AMD EPYC).", "HSE06 DFPT permittivity and Born charges with their ground state (8 atoms, 3×3×3 k-mesh, further k-points of its own for the field's response): 10 s on 16 vCPUs (AMD EPYC).", "Together these used 4.0 vCPU-minutes."]}}